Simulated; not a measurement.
{"formula": "Hg2AlSbCl4", "space_group": "Pbcn", "property": "Mössbauer parameters", "of": {"nucleus": "121Sb"}, "method": {"name": "r²SCAN+rVV10", "program": "dft", "known_error": "In our tests its isomer shifts missed 16 measured ones by 0.5 mm/s on average, and its quadrupole couplings missed 83 measured ones of various elements, three of them Sb's, by 10% in the median."}, "notes": ["The parameters are for atoms at rest. Velocities are for the γ ray of 37.13 keV. The coupling is eQVzz, for the ground level's tabulated quadrupole moment Q of −543 mb (Stone, IAEA, INDC(NDS)-0833, 2021).", "The isomer shift is against InSb, from the density at the nucleus by a straight line that is fitted to the measured shifts of 16 sites. In our tests that line put InSb itself at +0.47 mm/s, and not at zero. How well it ranks similar crystals hasn't been tested.", "Spin–orbit coupling is left out, which can move the gradients at and beside Hg and Sb. In our tests it moved some heavy elements' by next to nothing, and Bi's in Bi₂Se₃ by over half.", "The remaining notes are on the crystal's structure and ground state.", "The gap of a halide in r²SCAN+rVV10 is typically 25 to 35% too narrow, by our tests."], "structure": {"cell": {"a": 11.868, "b": 8.846, "c": 17.625}, "sites": [["Hg", "4a", 0, 0, 0], ["Hg", "4c", 0, 0.0466, 0.25], ["Hg", "8d", 0.2277, 0.3444, 0.1236], ["Al", "8d", 0.1063, 0.4068, 0.8743], ["Sb", "8d", 0.1237, 0.0739, 0.1235], ["Cl", "8d", 0.0416, 0.3377, 0.5633], ["Cl", "8d", 0.0805, 0.3694, 0.3342], ["Cl", "8d", 0.1406, 0.2559, 0.7815], ["Cl", "8d", 0.2504, 0.3952, 0.9479]], "relaxed_in": "r²SCAN+rVV10", "starting_structure": "a measured one from the Crystallography Open Database"}, "values": {"sites": {"Sb": {"isomer_shift_mm_per_s": 0.47, "quadrupole_coupling_mm_per_s": -1.31, "Vzz_1e21_V_per_m2": 2.99, "asymmetry": 0.71, "Vzz_axis": "at 80° to its shortest bond (to Hg)"}}}, "ground_state": {"method": "r²SCAN+rVV10", "program": "dft", "energy_above_hull_meV_per_atom": 0, "magnetic_order": "none"}, "notes_on_the_results": {"notes": ["By Löwdin's projections, Sb's valence shell holds 1.78 s and 3.88 p electrons, of which the p orbital along the axis of Vzz holds 1.27 electrons, and the two across it 1.30 each on average. These counts move charge from anions to cations, so they compare only between sites with like neighbours, and to about 0.03 electron. In our tests an imbalance of under 0.2 electron followed the gradient poorly. In a few test crystals an s electron was worth about −19 mm/s of shift, and a p electron +1."]}, "run_times": {"this_property": ["r²SCAN+rVV10 single point with electric field gradients (64 atoms, 36 k-points): 45 s on 16 vCPUs (AMD EPYC).", "r²SCAN+rVV10 single point (64 atoms, 36 k-points): 3.0 min on 16 vCPUs (Intel Xeon).", "Together these used 61 vCPU-minutes."]}}